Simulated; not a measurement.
{"step": "CHOH* → CH* + OH*", "face": "CoAl(110)", "about": "Part of a network of reactions for the thermal atomic layer deposition of CoAl on itself. The slab was cut from the crystal at rev-vdW-DF2's lattice (a = 2.839 Å), and is 6.2 Å thick, with its lowest 50% of atoms held and Al and Co outermost. It's the face that NiAl and RhAl have lowest in rev-vdW-DF2, and its surface energy is 5% above that of CoAl's own lowest, (210), at the middle of the film's range of chemical potentials. In rev-vdW-DF2's tests of this slab with Cl, CO and an adatom, a finer k-mesh than the energies' moved an energy of adsorption by up to 0.02 eV (0.8%), a wider cell (where the site was the same) by 0.006 eV (0.3%), and more held layers by 0.04 eV (1.9%), where the percentages are of those energies' mean size. The clean slab has no moment in rev-vdW-DF2, but r²SCAN+rVV10 has a magnetic state that is 41 meV an atom lower, which isn't used.", "method": "Plane-wave PAW DFT in our DFT code. rev-vdW-DF2 made the structures and vibrations, from starts that learned potentials proposed, and r²SCAN+rVV10, optB88-vdW and RPBE are single points on those structures. optB88-vdW is close kin to rev-vdW-DF2, so their agreement shows little, and RPBE has no dispersion, so it binds large fragments too weakly. A star marks what is adsorbed. Each fragment is alone in its cell on a clean face, where a film that grows is crowded and rough. Energies are electronic, with no zero-point energy unless they say so. The slab is Al32Co32, with its lowest 32 atoms held, in a cell of 0.91 nm² by 22.5 Å, with a dipole correction. Its k-mesh is 2×2 shifted for structures and 3×3 shifted for energies, which are extrapolated from a Gaussian smearing of 0.2 eV. Each energy had a search for lower electronic states. rev-vdW-DF2's also tested for a magnet, and the other methods have spin only where it found one. Wavenumbers are with the slab held still, so by the reduced mass the stretch of a bond to one of its atoms is too low, by up to about half where that atom is much the lighter. Reactants and products are each at their lowest found, and apart, from runs that aren't among those timed here. Atoms count as bonded within 1.22 times the sum of their covalent radii plus 0.1 Å, and hollows of different stacking aren't told apart.", "search": "The learned potential PET-MAD began 18 scans and 40 guesses with the bonds half made, and refined the lowest, which it also tried at 24 other places. Another learned potential climbed from 32 copies of the lowest tops. DFT tried 1 of the lowest paths, and a lower one may exist. Moves between sites and conformers are taken to be faster than the step. One calculator jumped between all these structures, which is the likely cause of any warning on its trajectory's energy.", "known_errors": ["Against 15 barriers of small molecules on Ru, Rh, Ir and NiAl, derived from measurements (three are those of functionals that match molecular beams, one of them RPBE), the mean absolute error was 0.41 eV (46% of the mean size) in rev-vdW-DF2, 0.50 (55%) in r²SCAN+rVV10, 0.35 (39%) in optB88-vdW and 0.16 (18%) in RPBE. On average rev-vdW-DF2 put the 7 from the gas 0.56 eV (77%) too low, the 5 splittings on the surface 0.29 eV (31%) too low and the 3 recombinations 0.28 eV (22%) too high. In rev-vdW-DF2, 29 differences between them of over 0.2 eV (0.87 on average) were 58% off, and 86% had the right sign. So rev-vdW-DF2 missed our pass mark (0.2 eV and 25%, with differences under 50% off and 85% right in sign). RPBE met it. Trends between faces are barely tested. No measured case had a halogen, a precursor or a large ligand, or was on Mo or a silicide.", "A random 162 steps were searched again on PET-MAD alone, about three times as hard and from another seed. In rev-vdW-DF2 its top was over 0.1 eV lower (about 14% of a typical barrier) in 24, and that much higher in 11. Only 10 of the lower ones were converged saddles that lead to the products, and those were at most 0.5 eV lower.", "As a test of the program alone, VASP made r²SCAN+rVV10 single points on the same structures for 1099 steps of smaller fragments without spin. Its barriers differed from our DFT code's by a mean 0.004 eV (0.6% of their mean size), and by at most 0.03."], "outcome": "The top is a saddle that was converged on DFT's forces, with a negative curvature along its mode. DFT relaxations from its two sides gave the structures before and after it. Those could stop at 0.05 eV/Å, so either may be a shelf and no true minimum.", "top_above_the_reactants_eV": {"rev-vdW-DF2": 0.03, "r²SCAN+rVV10": 0.04, "optB88-vdW": 0.01, "RPBE": 0.02, "range": "0.03 eV, of values near zero (0.03 eV without RPBE)"}, "reaction_energy_eV": {"rev-vdW-DF2": -1.22, "r²SCAN+rVV10": -1.54, "optB88-vdW": -1.24, "RPBE": -1.05, "range": "0.49 eV, 39% of their mean size (0.32 eV without RPBE)", "signs": "agree"}, "rates": {"about": "By transition-state theory, at kT/h over the highest in free energy of the top and the two sides, with no tunnelling, diffusion or count of equivalent paths. Where two fragments meet, a constant is per site, and is to be multiplied by both coverages. The adsorbate's atoms vibrate harmonically on a rigid slab, with imaginary modes and those under 50 cm⁻¹ raised to that, which understates the entropy of what is loosely bound.", "°C": [200, 300, 400], "forward": {"rev-vdW-DF2_zero_point_change_to_the_top_eV": -0.04, "rev-vdW-DF2_prefactor_over_the_top_at_300_°C_per_s": "7.0e+12", "log10_rate_constant_per_s": {"rev-vdW-DF2": [12.8, 12.9, 12.9], "r²SCAN+rVV10": [12.8, 12.8, 12.9], "optB88-vdW": [13.0, 13.1, 13.1], "RPBE": [12.9, 13.0, 13.0], "range": [0.2, 0.3, 0.2], "range_without_RPBE": [0.2, 0.3, 0.2]}}, "backward": {"rev-vdW-DF2_zero_point_change_to_the_top_eV": 0.0, "rev-vdW-DF2_prefactor_over_the_top_at_300_°C_per_s": "7.7e+12", "log10_rate_constant_per_s": {"rev-vdW-DF2": [-0.5, 1.8, 3.5], "r²SCAN+rVV10": [-4.0, -1.1, 1.0], "optB88-vdW": [-0.5, 1.9, 3.5], "RPBE": [1.4, 3.5, 4.9], "range": [5.4, 4.6, 3.9], "range_without_RPBE": [3.5, 3.0, 2.5]}}}, "in_rev-vdW-DF2": {"apart": {"CHOH*": "C to 1 Al and 2 Co; O to 1 Al", "CH*": "C to 2 Al and 2 Co", "OH*": "O to 1 Al and 2 Co"}, "along_the_path": {"before": {"eV_against_the_top_on_the_structures_mesh": -0.04, "parting_C1–O3_Å": 1.56, "bonded": "C to 1 Al and 2 Co; O to 1 Al"}, "top": {"eV_against_the_top_on_the_structures_mesh": 0.0, "parting_C1–O3_Å": 1.79, "bonded": "C to 1 Al and 2 Co; O to 1 Al"}, "after": {"eV_against_the_top_on_the_structures_mesh": -1.1, "parting_C1–O3_Å": 3.11, "bonded": "C to 2 Al and 2 Co; O to 1 Al and 1 Co"}}, "at_the_top": {"bonds_to_the_slab_Å": {"C1–Co(s)": [1.89, 1.9], "C1–Al(s)": [2.32], "O3–Al(s)": [1.87]}, "own_bonds_Å": {"C1–H2": 1.1, "O3–H4": 0.98}, "bader_charge_e": -0.99, "bader_charges_e": {"C1": -0.46, "H2": 0.06, "O3": -1.15, "H4": 0.55}, "work_function_eV": {"clean": 5.0, "with_it": 4.72}, "d_band_centre_of_the_bonded_atoms_when_clean_eV": -0.72, "largest_move_of_a_slab_atom_Å": 0.23, "wavenumbers_cm-1": "256i 153 209 393 444 549 623 651 803 1097 2994 3591", "structure_Å": "C1 0.00 0.00 1.26; H2 -0.41 0.31 2.23; O3 1.37 -0.89 2.00; H4 0.98 -1.64 2.49; Al(s) 1.67 -1.19 0.18; Co(s) 0.64 1.13 -0.12; Co(s) -0.86 -1.00 -0.10"}}, "run_times": ["a search for a fragment's poses with the learned potential PET-MAD (68 atoms): 167 s on 16 vCPUs (AMD EPYC).", "a search for a step's saddles with the learned potential PET-MAD (68 atoms): 1,470 s on 16 vCPUs (AMD EPYC).", "rev-vdW-DF2 search for a saddle and its ends in our DFT code, with the learned potential PET-MAD choosing the steps (68 atoms): 298 s on 16 vCPUs (AMD EPYC).", "rev-vdW-DF2 relaxation of a slab in our DFT code (64 atoms): 17 s on 16 vCPUs (AMD EPYC).", "rev-vdW-DF2 single point on a slab in our DFT code, with a search for lower electronic states, 3 runs (64 to 68 atoms): 11 to 452 s each on 16 vCPUs (AMD EPYC).", "r²SCAN+rVV10 single point on a slab in our DFT code, with a search for lower electronic states, 2 runs (64 to 68 atoms): 62 to 116 s each on 16 vCPUs (AMD EPYC).", "optB88-vdW single point on a slab in our DFT code, with a search for lower electronic states, 2 runs (64 to 68 atoms): 23 to 57 s each on 16 vCPUs (AMD EPYC).", "RPBE single point on a slab in our DFT code, with a search for lower electronic states, 2 runs (64 to 68 atoms): 15 to 35 s each on 16 vCPUs (AMD EPYC).", "searches for saddles and their ends with a learned potential, and not DFT (68 atoms): 23 s on one shared H100.", "rev-vdW-DF2 force constants of an adsorbate by finite differences in our DFT code (68 atoms): 359 s on 16 vCPUs (AMD EPYC)."]}